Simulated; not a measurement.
{"material": "amorphous SiO₂/largely crystalline HfO₂ with an oxide layer of Po", "family": "dipole layers between amorphous silica and largely crystalline hafnia", "design": {"dopant": "Po", "codopant": null, "share": 50}, "added_cations_1e14_per_cm2": {"Po": 7.26}, "method": "Learned potentials made this structure. NEP89 quenched the two films, and PET-MAD relaxed them, and then, with every mass set to 25 u, melted the middle of the stack at 5000 K, held it at 3200 K for 4.5 ps, cooled it to 1400 K in 9 ps and then to 100 K, and relaxed it. r²SCAN at 500 eV (PAW, Γ point, dipole correction) then relaxed it for up to 12 steps, towards 0.12 eV/Å. Atoms tagged 0 stayed where the potentials put them, and those tagged 2 moved as one body. The undoped stacks' and crystalline oxides' values were calculated beforehand in the DFT code, with the same PAW files. A threshold shift is the vacuum step of a blank, which is the same stack with a layer of HfO₂, less this stack's.", "check_against_measurements": "This method missed its check: for six elements, differences between mean shifts were 0.32 V off, where 0.25 was allowed and predicting no change gives 0.44. That supports a large change's direction, and not its size. The other quantities are unchecked. No measured shift was compared for Po.", "limits": "There is no silicon channel, gate metal or fixed charge, and the layer was put at the interface by hand. The potentials have no explicit long-range electrostatics. PET-MAD's energies favour large dipoles more than r²SCAN's do, so it probably exaggerates differences between layers. The slab's free faces can set its gap. The melt's height is fixed by an assumed volume for each oxide, which the added thickness mostly repeats.", "note": "This is one small glass. Its step scatters from glass to glass by 0.6 to 1.2 V, depending on the layer, so only the mean of many is a prediction. A state's shares are as the DFT code divides it among the atoms, and another division would give other shares.", "zero_of_the_shifts": "The blank only adds HfO₂ to HfO₂, which should shift nothing, yet its vacuum step lies 0.26 ± 0.05 V from that of the stack with no layer, for an unknown cause. So the zero of these shifts is unsure by about that much, and those from the blank were mostly more negative than the measured ones.", "threshold_shift_of_all_cells_V": {"mean": -0.785, "standard_error": 0.059, "cells": 126, "mean_from_the_stack_with_no_layer": -0.517}, "r2SCAN": {"vacuum_step_hafnia_less_silica_eV": -1.731, "slab_gap_eV": 3.345, "highest_filled_state_shares": {"O": 0.91, "Si": 0.02, "Hf": 0.01, "Po": 0.07}, "lowest_empty_state_shares": {"O": 0.47, "Si": 0.02, "Hf": 0.02, "Po": 0.49}, "threshold_shift_V": 0.238, "largest_force_left_eV_per_angstrom": 0.112, "dopants": {"Po": {"effective_coordination_number": 3.7, "oxygen_bond_angstrom": 2.091, "share_of_its_oxygens_on_Si": 0.56, "share_of_its_oxygens_on_Hf": 0.28}}, "Si_O_Si_bridges": 40, "oxygens_on_one_Si": 17, "O_O_bonds": 0}, "HSE06_on_that_structure": {"vacuum_step_hafnia_less_silica_eV": -1.832, "slab_gap_eV": 4.269}, "structure_from_the_learned_potentials": {"cell_angstrom": [10.5, 10.5, 30.0], "elements": "O Si Si O O Si Si O O Si O O Si O O O O O Si O O O O O O O O O Si O O Si O O O Si Si O O O Si O O O Si O O Si O O Si Si Si O Si O O O O Si O O Si Si Si O Si Si O O O O Hf Hf O Hf Hf O O O Hf Hf O O O O O O O O O O Hf O O O Hf Hf Hf O O O O O O Hf O Hf O O O O O O O O O Hf Hf Hf O O O Hf O O O Hf O O Hf Hf Hf O O Hf O O Hf O O Hf O Hf O O O O Po Po O O O O Po O Po Po O O O Po O O O O Po Po", "tags": "100010111110100100110000101010101110111100001000010111000110101000100110121112112212122212122221121221112221121211222221211111121211212222111122111111111111111111111111", "positions_angstrom": [[10.491, 0.166, 10.133], [2.773, 7.508, 6.303], [5.548, 6.995, 7.108], [3.584, 1.217, 8.049], [0.475, 1.373, 12.546], [3.217, 6.475, 8.814], [9.489, 5.528, 10.671], [6.458, 8.248, 14.173], [4.736, 3.71, 15.971], [4.585, 5.323, 16.359], [8.39, 2.367, 9.572], [2.497, 7.604, 7.903], [1.063, 0.416, 11.361], [8.548, 8.969, 6.146], [0.393, 4.509, 6.882], [2.805, 4.979, 12.505], [6.854, 7.806, 7.62], [10.115, 5.268, 9.245], [3.792, 1.032, 9.667], [6.524, 8.47, 11.042], [9.142, 8.653, 8.716], [6.147, 5.694, 6.346], [2.276, 0.732, 5.916], [8.913, 0.657, 7.683], [9.224, 4.095, 11.388], [10.33, 0.14, 5.538], [0.093, 6.263, 11.605], [8.212, 4.478, 7.589], [0.538, 8.03, 11.85], [4.796, 1.503, 5.766], [7.722, 2.184, 12.263], [2.027, 4.667, 6.836], [2.948, 6.773, 10.391], [9.45, 8.5, 12.381], [4.706, 2.3, 10.103], [0.05, 9.358, 9.136], [5.352, 3.748, 9.805], [2.441, 0.963, 10.592], [2.912, 2.064, 20.373], [4.593, 6.105, 14.938], [6.69, 4.342, 7.046], [7.545, 0.778, 5.422], [4.416, 7.71, 6.151], [2.776, 3.269, 6.426], [6.128, 10.017, 10.802], [5.593, 3.934, 8.189], [2.401, 5.958, 5.868], [9.656, 5.201, 7.698], [9.346, 6.672, 7.087], [6.064, 0.199, 12.274], [8.824, 0.057, 6.151], [6.818, 1.27, 13.25], [0.12, 8.771, 17.106], [0.615, 8.2, 10.163], [1.202, 10.078, 6.243], [2.55, 5.073, 8.324], [4.798, 6.534, 8.468], [8.167, 6.431, 10.589], [4.408, 4.82, 10.501], [6.364, 1.635, 6.179], [6.719, 3.943, 10.623], [6.475, 1.238, 7.761], [8.028, 3.087, 10.986], [3.366, 1.736, 6.533], [7.773, 1.135, 8.745], [0.888, 9.844, 7.834], [3.734, 5.876, 11.516], [8.456, 7.984, 7.411], [6.737, 3.186, 5.934], [3.215, 5.641, 17.134], [7.314, 0.112, 9.893], [1.851, 8.677, 5.65], [4.611, 3.088, 20.547], [4.573, 2.192, 24.152], [9.8, 9.932, 20.883], [8.083, 3.428, 20.39], [0.881, 8.606, 20.42], [2.822, 1.044, 24.576], [6.365, 7.371, 20.817], [1.426, 6.89, 19.558], [2.819, 10.109, 23.049], [6.325, 10.108, 23.047], [8.02, 10.074, 18.84], [4.572, 3.445, 22.57], [6.37, 2.283, 20.079], [6.324, 8.735, 24.517], [9.822, 8.734, 24.528], [8.083, 8.697, 22.565], [2.708, 2.033, 16.586], [2.82, 6.296, 24.577], [6.334, 9.898, 21.012], [4.572, 0.72, 22.761], [9.82, 4.854, 23.053], [8.072, 5.973, 22.757], [6.323, 1.043, 24.575], [2.762, 9.403, 20.798], [7.91, 8.635, 20.364], [4.572, 7.442, 24.149], [2.95, 5.606, 19.098], [1.064, 8.696, 22.565], [8.074, 3.447, 22.568], [3.524, 0.256, 14.929], [9.566, 7.414, 20.239], [9.291, 5.719, 14.295], [1.071, 0.724, 22.76], [2.819, 4.856, 23.055], [4.571, 5.97, 22.762], [1.172, 3.055, 20.389], [5.012, 9.824, 18.717], [6.324, 3.484, 24.523], [1.257, 4.356, 18.768], [8.074, 0.723, 22.757], [7.111, 7.759, 18.49], [9.765, 2.091, 20.69], [1.071, 3.445, 22.573], [2.818, 8.736, 24.517], [6.322, 6.295, 24.576], [8.074, 2.19, 24.151], [6.322, 4.857, 23.052], [6.187, 5.998, 19.303], [4.573, 8.695, 22.565], [6.387, 4.662, 20.972], [10.131, 7.256, 17.426], [6.491, 9.435, 17.523], [0.716, 1.879, 18.53], [8.465, 2.369, 18.503], [9.962, 4.635, 20.792], [8.074, 7.442, 24.148], [9.525, 9.604, 16.247], [9.818, 3.482, 24.527], [9.646, 0.762, 19.181], [0.882, 3.067, 16.803], [1.069, 7.443, 24.15], [2.777, 4.598, 20.941], [9.819, 6.291, 24.578], [9.822, 10.104, 23.051], [9.822, 1.039, 24.578], [1.07, 5.971, 22.762], [4.716, 8.772, 20.447], [4.78, 8.831, 16.32], [8.08, 5.08, 19.034], [10.117, 5.813, 19.035], [2.822, 3.485, 24.528], [1.071, 2.19, 24.155], [7.78, 3.576, 15.861], [1.776, 4.014, 15.162], [7.979, 0.544, 14.183], [4.295, 7.068, 19.428], [6.711, 2.672, 17.373], [3.621, 2.461, 14.716], [1.405, 7.319, 13.219], [4.663, 4.416, 19.079], [10.017, 4.664, 17.086], [1.327, 9.496, 12.145], [7.652, 7.427, 12.361], [4.777, 6.786, 12.359], [4.503, 7.975, 14.162], [0.977, 5.283, 13.453], [10.357, 1.831, 15.623], [5.692, 2.018, 14.112], [0.416, 9.537, 18.584], [10.004, 0.3, 14.347], [1.588, 8.92, 16.318], [4.7, 10.212, 10.034], [5.936, 5.662, 17.194], [6.598, 0.801, 16.717], [3.186, 10.174, 16.844], [8.448, 5.541, 16.085]]}, "structure_after_r2SCAN": {"cell_angstrom": [10.5, 10.5, 30.0], "elements": "O Si Si O O Si Si O O Si O O Si O O O O O Si O O O O O O O O O Si O O Si O O O Si Si O O O Si O O O Si O O Si O O Si Si Si O Si O O O O Si O O Si Si Si O Si Si O O O O Hf Hf O Hf Hf O O O Hf Hf O O O O O O O O O O Hf O O O Hf Hf Hf O O O O O O Hf O Hf O O O O O O O O O Hf Hf Hf O O O Hf O O O Hf O O Hf Hf Hf O O Hf O O Hf O O Hf O Hf O O O O Po Po O O O O Po O Po Po O O O Po O O O O Po Po", "tags": "100010111110100100110000101010101110111100001000010111000110101000100110121112112212122212122221121221112221121211222221211111121211212222111122111111111111111111111111", "positions_angstrom": [[10.449, 0.203, 10.085], [2.773, 7.508, 6.303], [5.548, 6.995, 7.108], [3.584, 1.217, 8.049], [0.471, 1.578, 12.39], [3.217, 6.475, 8.814], [9.391, 5.598, 10.599], [6.544, 8.244, 14.072], [4.681, 3.965, 15.615], [4.48, 5.556, 16.04], [8.38, 2.41, 9.522], [2.497, 7.604, 7.903], [1.024, 0.516, 11.292], [8.548, 8.969, 6.146], [0.393, 4.509, 6.882], [2.82, 5.023, 12.482], [6.854, 7.806, 7.62], [10.115, 5.268, 9.245], [3.79, 1.026, 9.646], [6.485, 8.524, 11.07], [9.142, 8.653, 8.716], [6.147, 5.694, 6.346], [2.276, 0.732, 5.916], [8.913, 0.657, 7.683], [9.17, 4.179, 11.369], [10.33, 0.14, 5.538], [-0.092, 6.416, 11.54], [8.212, 4.478, 7.589], [0.457, 8.131, 11.833], [4.796, 1.503, 5.766], [7.773, 2.157, 12.167], [2.027, 4.667, 6.836], [2.937, 6.779, 10.382], [9.366, 8.615, 12.317], [4.728, 2.268, 10.112], [0.05, 9.358, 9.136], [5.339, 3.728, 9.786], [2.433, 0.964, 10.544], [2.891, 2.251, 19.999], [4.348, 6.405, 14.675], [6.69, 4.342, 7.046], [7.545, 0.778, 5.422], [4.416, 7.71, 6.151], [2.776, 3.269, 6.426], [6.103, 10.054, 10.781], [5.593, 3.934, 8.189], [2.401, 5.958, 5.868], [9.656, 5.201, 7.698], [9.346, 6.672, 7.087], [5.982, 0.253, 12.249], [8.824, 0.057, 6.151], [6.763, 1.365, 13.158], [0.15, 8.958, 16.77], [0.686, 8.276, 10.17], [1.202, 10.078, 6.243], [2.55, 5.073, 8.324], [4.798, 6.534, 8.468], [8.049, 6.447, 10.432], [4.346, 4.769, 10.446], [6.364, 1.635, 6.179], [6.682, 3.952, 10.638], [6.475, 1.238, 7.761], [8.024, 3.125, 10.931], [3.366, 1.736, 6.533], [7.773, 1.135, 8.745], [0.888, 9.844, 7.834], [3.764, 5.873, 11.46], [8.456, 7.984, 7.411], [6.737, 3.186, 5.934], [3.103, 5.809, 16.825], [7.318, 0.146, 9.917], [1.851, 8.677, 5.65], [4.575, 3.29, 20.169], [4.539, 2.385, 23.766], [9.759, 10.137, 20.495], [8.059, 3.635, 20.012], [0.849, 8.809, 20.06], [2.788, 1.236, 24.19], [6.344, 7.58, 20.43], [1.39, 7.078, 19.237], [2.786, 10.302, 22.663], [6.291, 10.301, 22.661], [7.983, 10.282, 18.433], [4.538, 3.638, 22.184], [6.324, 2.504, 19.598], [6.291, 8.928, 24.131], [9.789, 8.927, 24.142], [8.05, 8.89, 22.179], [2.698, 2.26, 16.269], [2.786, 6.489, 24.191], [6.3, 10.109, 20.611], [4.539, 0.913, 22.375], [9.786, 5.047, 22.667], [8.038, 6.166, 22.371], [6.29, 1.236, 24.189], [2.726, 9.605, 20.411], [7.879, 8.853, 19.982], [4.538, 7.635, 23.763], [2.909, 5.806, 18.775], [1.03, 8.889, 22.179], [8.041, 3.64, 22.182], [3.472, 0.517, 14.575], [9.526, 7.625, 19.855], [9.239, 5.897, 14.056], [1.038, 0.916, 22.374], [2.785, 5.048, 22.669], [4.537, 6.163, 22.376], [1.145, 3.224, 20.043], [4.955, 9.967, 18.311], [6.29, 3.677, 24.137], [1.22, 4.535, 18.428], [8.04, 0.916, 22.371], [7.08, 7.967, 18.098], [9.713, 2.286, 20.319], [1.037, 3.638, 22.187], [2.784, 8.928, 24.131], [6.288, 6.488, 24.19], [8.04, 2.383, 23.765], [6.288, 5.049, 22.666], [6.144, 6.212, 18.931], [4.539, 8.888, 22.179], [6.349, 4.847, 20.585], [10.165, 7.447, 17.074], [6.461, 9.636, 17.132], [0.718, 2.043, 18.217], [8.437, 2.572, 18.105], [9.908, 4.828, 20.411], [8.04, 7.635, 23.762], [9.521, 9.782, 15.945], [9.784, 3.675, 24.141], [9.606, 0.961, 18.806], [0.854, 3.283, 16.54], [1.035, 7.636, 23.764], [2.754, 4.764, 20.568], [9.785, 6.484, 24.192], [9.789, 10.297, 22.665], [9.788, 1.232, 24.192], [1.036, 6.164, 22.376], [4.678, 8.978, 20.07], [4.718, 9.064, 15.911], [8.02, 5.272, 18.63], [10.096, 6.023, 18.682], [2.788, 3.678, 24.142], [1.037, 2.382, 23.769], [7.699, 3.81, 15.528], [1.69, 4.265, 14.938], [7.866, 0.667, 14.159], [4.25, 7.259, 19.083], [6.647, 2.908, 17.077], [3.598, 2.693, 14.398], [1.364, 7.372, 13.118], [4.63, 4.613, 18.697], [9.958, 4.862, 16.775], [1.181, 9.634, 12.191], [7.664, 7.424, 12.259], [4.872, 6.768, 12.211], [4.574, 8.185, 13.836], [0.911, 5.339, 13.261], [10.324, 2.011, 15.386], [5.638, 2.254, 13.88], [0.422, 9.742, 18.228], [9.912, 0.488, 14.137], [1.599, 9.154, 15.971], [4.683, 10.198, 10.002], [5.848, 5.922, 16.829], [6.367, 1.059, 16.438], [3.177, 10.414, 16.475], [8.378, 5.718, 15.828]]}, "run_times": ["melt and quench of 2 cells with the learned potential PET-MAD, 64 runs (168 atoms): 2,073 to 5,626 s each on 4 vCPUs (AMD EPYC, Intel Xeon).", "r²SCAN relaxation, 128 runs (168 atoms): 518 to 2,267 s each on 16 vCPUs (AMD EPYC, Intel Xeon).", "HSE06 single point, 4 runs (168 atoms): 678 to 897 s each on 16 vCPUs (AMD EPYC)."]}